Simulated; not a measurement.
{"formula": "BiNiIn2O6", "space_group": "R3", "property": "magnetic moments under pressure", "method": {"name": "r²SCAN+U (U = 2.4 eV on Ni), from cells of slightly less and more volume with the shape and atoms relaxed, at 0 K", "program": "dft", "known_error": "In our tests of r²SCAN on three strongly magnetic metals, the net moment's fall with pressure was within 12% of the measured one in two of them, but three times too small in YFe₂, and in 29 crystals whose d ln m/d ln V was 1 or more, another meta-GGA found no magnetic order in half, and typically differed by a factor of two in the rest."}, "notes": ["The values leave out spin–orbit coupling.", "The remaining notes are on the crystal's structure and ground state.", "r²SCAN+U can choose the wrong magnetic order, or give one to a crystal that really has none."], "caution": "The crystal's structure or ground state is in some doubt; see the notes after the results.", "structure": {"cell": {"a": 5.506, "c": 14.527}, "sites": [["Bi", "3a", 0, 0, 0], ["Ni", "3a", 0, 0, 0.4908], ["In", "3a", 0, 0, 0.2794], ["In", "3a", 0, 0, 0.7868], ["O", "9b", 0.0104, 0.2895, 0.3935], ["O", "9b", 0.0355, 0.6775, 0.5566]], "relaxed_in": "r²SCAN+U (U = 2.4 eV on Ni)", "starting_structure": "a calculated one from the Alexandria database"}, "values": {"log_moment_slope_with_log_volume": 0.23, "hydrostatic_bulk_modulus_GPa": 154}, "ground_state": {"method": "r²SCAN+U", "program": "dft", "energy_above_hull_meV_per_atom": 94, "magnetic_order": "ferromagnetic"}, "notes_on_the_results": {"notes": ["With 2% less and more volume (steps of 0.02 in ln V), and the shape and atoms relaxed, in the same magnetic order, the pressure changes by +3.20 and −2.95 GPa, which is a bulk modulus of 154 GPa. Each 1% of volume changes a by 0.25% and c by 0.50%.", "The integral of the spin density's size, which is 0.25 μB per atom, changes by −0.44% when squeezed and by +0.48% when stretched, so d ln m/d ln V is 0.23. The net moment changes by +0.001 and −0.001 μB per formula unit.", "The remaining notes are on the crystal's structure and ground state.", "The crystal comes out as a metal with its U, which suits insulators: a U favours moments, and an order of charges or orbitals that would open a gap can be missed."]}, "run_times": {"this_property": ["r²SCAN+U relaxation in a fixed cell, 5 runs (10 atoms, 9×9×9 k-mesh, spin-polarised): from 34 s (2 steps) to 50 s (5 steps) on 16 vCPUs (AMD EPYC), summing to 3.6 min."]}}